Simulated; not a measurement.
{"formula": "Ga3O3N", "space_group": "R-3m", "property": "effective masses", "method": {"name": "r²SCAN without spin–orbit coupling or phonons, as the bare bands' conductivity masses, averaged over each edge's carriers at 300 K", "program": "The DFT code and BoltzTraP2 26.3.1", "known_error": "In our tests against HSE06 with spin–orbit coupling, r²SCAN's mean masses were 8% off for the electrons of 12 semiconductors and 13% off for the holes of nine, which were mostly too light."}, "notes": ["A carrier's mass is the harmonic mean over directions.", "The distance to the next band is the least at one k-point, among the states within 0.1 eV of the edge.", "The remaining notes are on the crystal's structure and ground state.", "The gap in r²SCAN is typically 20 to 30% too narrow, by our tests."], "caution": "The crystal's structure or ground state is in some doubt; see the notes after the results.", "structure": {"cell": {"a": 5.841, "c": 14.555}, "sites": [["Ga", "3a", 0, 0, 0], ["Ga", "6c", 0, 0, 0.3631], ["Ga", "9d", 0.5, 0, 0.5], ["O", "18h", 0.1596, 0.8404, 0.0805], ["N", "6c", 0, 0, 0.2329]], "relaxed_in": "r²SCAN", "starting_structure": "a calculated one from the Materials Project"}, "values": {"electron_mass_mₑ": 0.25, "electron_density_of_states_mass_mₑ": 0.24, "effective_density_of_conduction_states_at_300_K_per_cm3": 3e+18, "conduction_bottom_at": "Γ", "distance_to_the_next_conduction_band_eV": 2.17, "hole_mass_mₑ": 2.6, "hole_masses_by_direction_mₑ": {"in the ab plane": 1.9, "along c": 14}, "hole_density_of_states_mass_mₑ": 5.4, "effective_density_of_valence_states_at_300_K_per_cm3": 3.2e+20, "valence_top_at": "Γ", "distance_to_the_next_valence_band_eV": 0.0}, "ground_state": {"method": "r²SCAN", "program": "dft", "energy_above_hull_meV_per_atom": 49, "magnetic_order": "none"}, "notes_on_the_results": {"notes": ["Two bands meet at the valence top, to within 5 meV.", "The remaining notes are on the crystal's structure and ground state.", "Learned potentials relaxed some other structures of this formula and put them higher, and DFT didn't calculate them, so one may still be lower."]}, "run_times": {"this_property": ["r²SCAN single point with band energies, 2 runs (14 atoms, 4×4×4 k-mesh): 7 s (bands at 44 k-points) and 16 s (bands at 64 k-points) on 4 vCPUs.", "r²SCAN single point with band energies, 4 runs (14 atoms, 4×4×4 k-mesh): from 5 s (bands at 198 k-points) to 12 s (bands at 320 k-points) on 16 vCPUs, summing to 37 s.", "BoltzTraP2, band interpolation and Boltzmann transport (14 atoms, 3 bands, 525 irreducible k-points): 25 s on 4 vCPUs (AMD EPYC).", "Together these used 13 vCPU-minutes."]}}